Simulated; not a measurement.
{"formula": "BaO", "space_group": "Fm-3m", "property": "point defect", "of": {"defect": "S on O's site"}, "method": {"name": "DD-RSH-CAM supercell at one k-point, with the atoms held where r²SCAN left them after a search in PBEsol, and corrected for its size", "program": "VASP 6.6.1, with our DFT code for the band gap and the permittivities, and pydefect 0.10.1 for the correction", "known_error": "This sort of defect wasn't checked systematically, but donors' levels deeper than 0.1 eV were 0.4 eV from measured ones on average, and anion vacancies' 0.2 eV."}, "notes": ["An electron that might trap itself beside it wasn't sought. Only the nearest neighbours are listed, so longer bonds may be left out.", "In our tests on nine oxides of Zn, Cd or main-group metals, DD-RSH-CAM's gap was always wider than the measured one, by 0.7 eV on average. So this gap may be too wide, and levels may lie nearer one edge or both than is given.", "The remaining notes are on the crystal's structure and ground state.", "The gap in r²SCAN is typically 20 to 30% too narrow, by our tests."], "caution": "Some of these results are doubtful; see the notes after them.", "values": {"host_band_gap_eV": 4.58, "stable_charges": [2, 0], "transition_levels": [{"charges": "+2/0", "above_valence_band_eV": 1.33, "below_conduction_band_eV": 3.26}]}, "structure": {"cell": {"a": 5.544}, "sites": [["Ba", "4a", 0, 0, 0], ["O", "4b", 0.5, 0.5, 0.5]], "relaxed_in": "r²SCAN", "starting_structure": "a measured one from the Crystallography Open Database"}, "ground_state": {"method": "r²SCAN", "program": "our DFT code", "energy_above_hull_meV_per_atom": 0, "magnetic_order": "none"}, "notes_on_the_results": {"notes": ["Charges from +2 to −2 were calculated, in a supercell of 54 atoms whose images lie 11.8 Å apart. There, at one mean-value k-point, away from Γ, VASP relaxed 14 defect structures with PBEsol, and then, with r²SCAN, the best at each charge that the defect held. A relaxation stops, often at its first step in the second functional, once it is predicted to gain under 4 meV more in the first or 8 meV in the second, and that gain is counted. One that runs out of steps may have up to 50 meV left. The size correction (after Kumagai and Oba) uses a static permittivity of 59.", "VASP then ran DD-RSH-CAM on three of the defect's structures and on the perfect cell, with the atoms held. Those are the states that were stable in r²SCAN or might become so, and the hybrid hasn't tested any other charge. The valence-band top is the perfect cell's highest level, moved by r²SCAN's step from its k-point to the true top, and the gap of 4.6 eV is DD-RSH-CAM's by our DFT code. DD-RSH-CAM's share of exact exchange falls from 100% at short range to 26% at long range, which is the inverse of the crystal's electronic permittivity, and is half way between at 0.4 Å.", "As the Fermi level rises through the gap, the defect's charge goes from +2 to 0. (+2/0) lies 1.33 eV above the valence-band top and 3.26 eV below the conduction-band bottom. It takes more than one electron at once (negative U), and there the charge +1 lies 0.26 eV higher. No negative state was found to be stable in the gap.", "Counting from the valence-band top, the study from r²SCAN's energies, in HSE06's gap of 3.3 eV, has (+2/0) at 0.40 eV. That puts (+2/0) 2.93 eV below HSE06's conduction-band bottom.", "At a charge of 0, it has 6 Ba at 2.96 Å, where O had 6 Ba at 2.77 Å. At a charge of +2, it has 1 O at 1.70 Å and 2 Ba at 2.91 Å, where O had 6 Ba at 2.77 Å (of which 4 Ba are now 3.02 to 3.21 Å away), and lies 0.5 Å off the site, and one O atom has moved 1.7 Å towards the defect's site.", "At a charge of +2, DD-RSH-CAM leaves a force of 1.0 eV/Å, net of any in the perfect cell, on an atom, so that state might gain up to some tenths of an eV by relaxing."]}, "run_times": {"this_property": ["Our DFT code, r²SCAN DFPT permittivity and Born charges with their ground state (2 atoms, 7×7×7 k-mesh, further k-points of its own for the field's response): 6 s on 4 vCPUs (AMD EPYC).", "Our DFT code, RPA@r²SCAN dielectric matrix at one q-point with its ground state (2 atoms, 2×2×2 k-mesh, 382 empty bands, 150 eV screening cutoff): 2 s on 4 vCPUs (AMD EPYC).", "Our DFT code, DD-RSH-CAM single point (2 atoms, 6×6×6 k-mesh): 7 s on 16 vCPUs (AMD EPYC).", "Our DFT code, r²SCAN single point (2 atoms, 6×6×6 k-mesh): 3 s on 4 vCPUs (Intel Xeon).", "Our DFT code, HSE06 single point (2 atoms, 6×6×6 k-mesh): 3 s on 16 vCPUs (AMD EPYC).", "Our DFT code, r²SCAN single point with band energies (2 atoms, 432 k-points, bands at 4 k-points): 3 s on 4 vCPUs (Intel Xeon).", "Our DFT code, r²SCAN DFPT Γ-point phonons, permittivity and Born charges with their ground state (2 atoms, 7×7×7 k-mesh, further k-points of its own for the field's response): 7 s on 4 vCPUs (Intel Xeon).", "pydefect, finite-size charge corrections, 18 runs: 1 to 3 s each on 4 vCPUs (AMD EPYC), summing to 34 s.", "Its runs, timed or not, include those on the perfect crystal, and the semilocal search for the defect's structures."]}}